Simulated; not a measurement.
{"series": "The resistivity of Zr in place of an atom in conductors for wiring (those whose own defects typically add over 60 µΩ·cm per at.%)", "what_changes": "the conductor, and the site in a compound", "about": "These values are gathered from the members' own records, and the series may have further members that aren't given here. A pair of members is compared in the methods that have both. The methods disagree on it if two put it in opposite orders, each by more than any stated margin, and it's otherwise too close to tell if one is within that margin. Signs are counted likewise. A percentage is null where the mean size is within the margin. Agreement between methods doesn't show that they're right.", "quantities": [{"quantity": "the added resistivity in the dilute limit, in µΩ·cm per at.%, as a mean over directions", "methods_and_checks": ["The cold residual resistivity of a lone relaxed defect, by plane-wave PAW DFT, with no spin–orbit coupling. This method passed its lab check on elemental metals. The main method differed from the measured residual resistivities of 67 solutes and vacancies, in 12 elemental metals, by 30% on average, where our limit for passing is 35%. The 6 vacancies were off by a factor of 1.6 on average (5 too high), and the 12 solutes in cobalt by a factor of 1.6 on average (11 too low). The worst was a magnetic solute, too low by a factor of 4.9 in r²SCAN, but within a quarter in three other functionals. The main method differed from 6 less certain values, among them Ru's only two, by a factor of 2.3 on average. We found no measurement for Rh, Ir or a compound."], "members": [{"member": "CoSi: Zr on the Co site", "r²SCAN": 3050.0, "PBEsol": 2890.0, "RPBE": 2850.0}, {"member": "CoSi: Zr on the Si site", "note": "Its final runs have a smearing of 0.03 eV, in place of our usual 0.1, unless this note says otherwise. Defects add very much in this crystal, as they do in semimetals. The value is only the slope at vanishing concentration, with the pure, cold crystal's Fermi level. A whole at.% would shift and blur the bands, and may add far less, as it may at room temperature.", "r²SCAN": 194.0, "PBEsol": 154.0, "RPBE": 155.0, "LAK": 245.0}, {"member": "MoSi2: Zr on the Mo site", "note": "Defects add very much in this crystal, as they do in semimetals. The value is only the slope at vanishing concentration, with the pure, cold crystal's Fermi level. A whole at.% would shift and blur the bands, and may add far less, as it may at room temperature. The small cell's value is 35% higher, so the large one's may not have converged. In r²SCAN, PBEsol, RPBE and LAK the program warns that the defect's disturbance fills the supercell.", "r²SCAN": 98.3, "PBEsol": 84.4, "RPBE": 90.4, "LAK": 116.0}, {"member": "MoSi2: Zr on the Si site", "note": "Defects add very much in this crystal, as they do in semimetals. The value is only the slope at vanishing concentration, with the pure, cold crystal's Fermi level. A whole at.% would shift and blur the bands, and may add far less, as it may at room temperature.", "r²SCAN": 19.4, "PBEsol": 20.3, "RPBE": 19.2, "LAK": 18.2}], "agreement": {"margin": 0.1, "PBEsol against r²SCAN": {"on_each_member's_sign": {"agree": 4, "disagree": 0}, "on_each_pair's_order": {"agree": 6, "disagree": 0}, "mean_difference": -53.2, "mean_absolute_difference_as_percent_of_the_mean_size": 6.4, "mean_absolute_difference_in_changes_between_members_as_percent_of_their_mean_size": 5.5}, "RPBE against r²SCAN": {"on_each_member's_sign": {"agree": 4, "disagree": 0}, "on_each_pair's_order": {"agree": 6, "disagree": 0}, "mean_difference": -61.8, "mean_absolute_difference_as_percent_of_the_mean_size": 7.4, "mean_absolute_difference_in_changes_between_members_as_percent_of_their_mean_size": 6.9}, "LAK against r²SCAN": {"on_each_member's_sign": {"agree": 3, "disagree": 0}, "on_each_pair's_order": {"agree": 3, "disagree": 0}, "mean_difference": 22.5, "mean_absolute_difference_as_percent_of_the_mean_size": 22.4, "mean_absolute_difference_in_changes_between_members_as_percent_of_their_mean_size": 29.9}}}]}